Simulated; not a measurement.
{"formula": "LaV(PO4)2", "space_group": "C2", "property": "lattice thermal conductivity", "of": {"temperature_K": 600}, "method": {"name": "the phonons' Boltzmann equation with three-phonon, four-phonon and isotope scattering but none by spins, and wave-like tunnelling between branches, on forces from r²SCAN+U", "program": "The DFT code, phono3py 4.13 and FourPhonon 1.3, with our own scripts for the force constants", "known_error": "In our test of r²SCAN near 300 K on 7 crystals with such strongly damped phonons, it was typically a factor of 1.4 from the measured value, and mostly too low. None of those was a metal or a magnet, or held hydrogen."}, "notes": ["The crystal is taken as perfectly ordered, and any mixing of its elements on one kind of site, as in a solid solution, would usually lower the conductivity, and greatly if their masses differ widely.", "The conductivity is a mean over directions, for the perfect lattice as it is at 0 K, whether or not that survives to this temperature.", "The force constants were fitted to the forces in 70 randomly displaced supercells, with Born charges found by perturbation theory with PBEsol+U, on the crystal as relaxed in that, with a U of 2.4 eV on V.", "The strongest bonds set the cubic forces' share, which says little of a loosely held atom.", "The carriers' medians are weighted by the heat that each mode carries, and that of the free path needn't be the product of the other two. These medians follow whichever modes still carry the heat, so more scattering can raise them.", "Branches are counted from the lowest at each wavevector.", "The phonons' mesh has 630 wavevectors, and a listed mode's share of the heat is that of all its equivalent wavevectors together. The modes nearest Γ also stand for the longer waves that the mesh misses, so their shares, and those of the lowest frequencies, depend on the mesh. The four-phonon rates are sampled at random, so the lifetime and share of a mode that is scattered mostly that way can be far off.", "Tunnelling between branches is in the conductivity, and is left out of the shares of the heat and of the medians.", "An element's sites are numbered in the order in which the structure lists them.", "The heat capacity and the diffusivity too are the vibrations' alone.", "Wavevectors q are in the reciprocal axes of the conventional cell.", "The remaining notes are on the crystal's structure and ground state.", "In our tests on oxides, the gap in r²SCAN with a U missed measured ones by 0.5 eV on average, and was about as often too wide as too narrow.", "r²SCAN+U can choose the wrong magnetic order, or give one to a crystal that really has none."], "caution": "Some of these results are doubtful; see the notes after them.", "structure": {"cell": {"a": 7.942, "b": 5.236, "c": 7.281, "beta": 93.92}, "sites": [["La", "2a", 0, 0, 0], ["V", "2b", 0, 0.9639, 0.5], ["P", "4c", 0.1313, 0.4598, 0.2787], ["O", "4c", 0.0088, 0.2313, 0.2969], ["O", "4c", 0.0345, 0.7161, 0.2805], ["O", "4c", 0.1997, 0.4249, 0.087], ["O", "4c", 0.2385, 0.9528, 0.5599]], "relaxed_in": "r²SCAN+U (U = 1 eV on V)", "starting_structure": "a calculated one from the Alexandria database"}, "values": {"conductivity_W_per_m_K": 1.8, "conductivity_by_axis_W_per_m_K": {"a": 1.7, "b": 2.3, "c": 1.5}, "isotopically_pure_conductivity_W_per_m_K": 1.8, "conductivity_in_100_nm_grains_W_per_m_K": 1.7, "conductivity_by_axis_within_one_100_nm_grain_W_per_m_K": {"a": 1.5, "b": 2.1, "c": 1.3}, "frequency_below_which_heat_is_carried_in_100_nm_grains_cm-1": {"50%": 100, "90%": 529}, "percent_of_heat_by_the_lowest_three_branches_in_100_nm_grains": 52, "lattice_thermal_diffusivity_mm2_per_s": 0.64, "isochoric_heat_capacity_MJ_per_m3_K": 2.85, "heat_carriers": {"median_free_path_nm": 3.1, "median_speed_km_per_s": 2.9, "median_lifetime_ps": 1.2, "percent_of_heat_capacity_that_carries_half_the_heat": 1.2}, "frequency_below_which_heat_is_carried_cm-1": {"50%": 74, "90%": 482}, "percent_of_heat_by_frequency_cm-1": {"0 to 100": 56, "100 to 200": 15, "200 to 300": 9, "300 to 400": 6, "400 to 500": 5, "500 to 600": 2, "600 to 700": 2, "700 to 800": 0, "800 to 900": 0, "900 to 1000": 1, "over 1000": 5}, "percent_of_heat_by_branch": {"1": 14, "2": 22, "3": 21, "4": 3, "5": 3, "6": 2, "7 to 36": 35}, "modes_that_carry_the_most_heat": [{"branch": 3, "at": "q = (0, 0, 1/7)", "equivalent_wavevectors": 2, "frequency_cm-1": 42, "speed_km_per_s": 6.3, "lifetime_ps": 12, "percent_of_heat": 5.4}, {"branch": 3, "at": "q = (1/5, 0, 0)", "equivalent_wavevectors": 2, "frequency_cm-1": 44, "speed_km_per_s": 5.3, "lifetime_ps": 7.7, "percent_of_heat": 3.2}, {"branch": 3, "at": "q = (0, 1/9, 0)", "equivalent_wavevectors": 2, "frequency_cm-1": 50, "speed_km_per_s": 6.5, "lifetime_ps": 5.4, "percent_of_heat": 2.8}, {"branch": 2, "at": "q = (0, 1/9, 0)", "equivalent_wavevectors": 2, "frequency_cm-1": 31, "speed_km_per_s": 4.3, "lifetime_ps": 12, "percent_of_heat": 2.6}, {"branch": 1, "at": "q = (0, 0, 1/7)", "equivalent_wavevectors": 2, "frequency_cm-1": 22, "speed_km_per_s": 3.7, "lifetime_ps": 15, "percent_of_heat": 2.2}, {"branch": 1, "at": "q = (0, 1/9, 1/7)", "equivalent_wavevectors": 4, "frequency_cm-1": 30, "speed_km_per_s": 3.3, "lifetime_ps": 8.1, "percent_of_heat": 1.8}, {"branch": 2, "at": "q = (1/5, 1/9, 1/7)", "equivalent_wavevectors": 4, "frequency_cm-1": 47, "speed_km_per_s": 3.8, "lifetime_ps": 5.9, "percent_of_heat": 1.7}, {"branch": 3, "at": "q = (1/5, 1/9, 0)", "equivalent_wavevectors": 4, "frequency_cm-1": 64, "speed_km_per_s": 5.5, "lifetime_ps": 2.5, "percent_of_heat": 1.7}], "heat_capacity_weighted_anharmonic_linewidth_percent_of_frequency": 5.6, "cubic_forces_at_classical_thermal_displacements_percent_of_harmonic": 19, "four_phonon_percent_of_heat_carrying_phonons_scattering": 17, "tunnelling_percent_of_conductivity": 31}, "ground_state": {"method": "r²SCAN+U", "program": "dft", "energy_above_hull_meV_per_atom": 22, "magnetic_order": "antiferromagnetic"}, "notes_on_the_results": {"notes": ["The forces are those of the antiferromagnetic state that was calculated, at 0 K. Its spins or orbitals then have less symmetry than the crystal, so the fit averages the force constants over their domains, and misses the harmonic forces by 0.5%. Heat that the spins carry is left out, and so is their scattering of phonons. That scattering would lower the lattice's part, above all where the spins are disordered. In our test at 300 K, MnF₂, MnO and MnTe, and NiO and Fe₂O₃ with a U, came out at 0.7 to 1.4 times their measured conductivities, but Cr₂O₃ at 3.4 times.", "The conductivity would be 16% higher without four-phonon scattering, and unchanged in the relaxation-time approximation.", "Our own correction for the longest sound waves, which phono3py's mesh samples poorly, gives 10% of the conductivity.", "The grains' walls are taken to scatter every phonon. The conductivity in grains includes 0.57 W/(m K) of tunnelling, which was calculated again with the walls' scattering added to the modes' widths. The values by axis within one grain include tunnelling.", "Tunnelling isn't calculated again for the mean values without four-phonon scattering and with one isotope of each element, but is held at 0.56 W/(m K).", "By the fitted force constants, the lowest optical mode at Γ is 86 cm⁻¹, moving the atoms mostly along b, with 46% of its kinetic energy on O (26% on O3) and 45% on La; and the lowest mode of the waves that double the cell, at q = (1, 0, 1/2), is 40 cm⁻¹, moving the atoms mostly along b, with 74% of its kinetic energy on La and 23% on O. Under 40 cm⁻¹ the fit can be off by tens of cm⁻¹, and can hide a weak instability. A mode can be low because its atoms are heavy, so these shares needn't show which atom is held most loosely.", "At 600 K its phonons are strongly damped. Heat then also shifts their frequencies, which is left out, and can change the value by a third or more.", "A separate calculation of its harmonic spectrum, by frozen waves, found no imaginary mode at its own wavevectors."]}, "run_times": {"this_property": ["Drawing of randomly displaced supercells: 3 s on 4 vCPUs (AMD EPYC).", "r²SCAN+U single point, 74 runs (spin-polarised): from 35 s (72 atoms, 8 k-points) to 6.4 min (120 atoms, 2×2×2 k-mesh) on 16 vCPUs, summing to 1.8 h.", "PBEsol+U single point, 3 runs (24 atoms, spin-polarised): from 10 s (45 k-points) to 28 s (160 k-points) on 16 vCPUs (AMD EPYC), summing to 54 s.", "PBEsol+U single point, 2 runs (24 atoms, 24 k-points, spin-polarised, light settings): 22 to 24 s each on 4 vCPUs (AMD EPYC).", "PBEsol+U search for the lowest filling of the orbitals, 2 runs (24 atoms, 12 k-points, spin-polarised, light settings): 21 to 98 s each on 4 vCPUs (AMD EPYC).", "PBEsol+U relaxation (24 atoms, 45 k-points, spin-polarised, 6 steps): 22 s on 16 vCPUs (AMD EPYC).", "PBEsol+U single point with band energies, 2 runs (24 atoms, 160 k-points, spin-polarised): 63 s (bands at 46 k-points) and 68 s (bands at 146 k-points) on 16 vCPUs (AMD EPYC).", "PBEsol+U DFPT permittivity and Born charges with their ground state (24 atoms, 54 k-points, further k-points of its own for the field's response, spin-polarised): 2.2 min on 16 vCPUs (AMD EPYC).", "phono3py and FourPhonon, phonon Boltzmann transport with three-phonon scattering and randomly sampled four-phonon processes, after a fit of force constants to given forces (12 atoms, 630 three-phonon q-points): 7.8 min on 16 vCPUs (AMD EPYC).", "Together these used 32 vCPU-hours."]}}